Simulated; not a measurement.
{"step": "N• + H₂ → N–H + H", "site": "a dangling bond on N, backed by two Si", "place": "0.0 Å into the Si from interface 2, Si(001) under Si₃N₄", "stack": "Si₃N₄ on Si(001)", "series": ["the step X• + H₂ → X–H + H (X is the site's own atom), at the dangling bonds in a stack of Si₃N₄ on Si(001)"], "model": "The clean cell has 253 atoms and is 11.5 × 11.5 Å in the plane. It repeats 19 Å of Si and 10 Å of amorphous Si₃N₄, with no vacuum. In the plane the Si has r²SCAN's lattice constant (a = 5.444 Å). The film is one small network of about 2.9 g/cm³, which stands in for the glass. 12% of its atoms are H, which its band edges and permittivity leave out. The channel's atoms with one, two and three bonds to N number 1, 6 and 2 at interface 1, and 2, 5 and 3 at interface 2. The cell has one twofold N atom and one fourfold N atom. The cell is one of 48 networks that were annealed by switching bonds under a model of springs, with 18 H atoms on chosen sorts of site. The learned potential PET-MAD relaxed the lowest, and r²SCAN chose among eight for a low energy, a clean gap, a small field in the channel and a usual density. The cell was aged until 47 anneals and pushes with PET-MAD proposed nothing that r²SCAN put 0.01 eV lower. r²SCAN then relaxed its atoms and its period. A real interface has many local structures, and this is only one.", "method": "Plane-wave PAW DFT in our DFT code, with waves that fade out about a cutoff of 510 eV and end at 561, the one k-point (¼, ¼, ¼) and 0.01 eV of Gaussian smearing. A model of springs sketched routes for this step, with its possible partners and the sides from which they meet. A learned potential followed those, and proposed 3 routes. The meta-GGA r²SCAN took a single point at each one's top, and relaxed the ends of each, with all atoms free in a fixed lattice. It ran a climbing-image nudged elastic band of five inner images on 3 of them, and the one with about the lowest top is given, with a preference for the named bonds and for low ends. The values in the screened hybrid HSE06, the double range-separated hybrid HISS, the long-range corrected hybrid LC-ωPBE, r²SCAN+rVV10 and the GGA RPBE are single points on r²SCAN's structures. The periodic images of each stage's fitted dipole are removed by this study's own model of layered dielectrics. Every functional's start, top and end were solved with a search for lower electronic states. This is one step at one site of one model, and another mechanism can be lower. The energies have no vibrations, tunnelling or temperature.", "known_errors": "Against 10 measured activation energies of H₂'s reaction with dangling bonds and of the H's loss, with zero-point terms, HSE06 was 0.35 eV off on average (16% of their size). That missed our marks, but beat predicting no change between like cases. The others' mean misses were: HISS 0.36 eV (17%), r²SCAN 0.39 eV (18%). At the Si and Ge of a channel, its barriers counted from H₂ in the gas were on average 0.33 eV too low (21%), and its energies to free an H atom 0.48 eV too high (18%). Some of the measured barriers count from H₂ dissolved in the oxide, which could move that first error by 0.1 eV (6%) either way. Those are all in Si, SiGe, SiC or SiO₂, and no other material's, passivant's or step's energy was checked. In 162 cases drawn at random, a wider search from another seed found a top over 0.1 eV lower in r²SCAN for 11, by up to 1.05 eV (65% of its barrier). In 124 cases, VASP's r²SCAN barrier on the same structures differed by 0.01 eV on average (0.9%). A site alone was relaxed once from the clean stack's structure, with no search for lower forms. ", "notes": ["In r²SCAN the H that is given off ends bonded to Si5, and not as a free atom.", "The hybrids' values are single points on r²SCAN's path.", "In r²SCAN another route's start, with the reactants placed otherwise, lies 0.22 eV under this one's, so the barrier from there is that much higher.", "In HSE06, HISS, LC-ωPBE, r²SCAN, r²SCAN+rVV10 and RPBE the start has a hole in the stack's own bands, or on atoms further from the site. Its energy then may depend on this thin cell, so no barrier or reaction energy uses it.", "In HSE06, HISS, LC-ωPBE, r²SCAN, r²SCAN+rVV10 and RPBE the top has a hole in the stack's own bands, or on atoms further from the site. Its energy then may depend on this thin cell, so no barrier or reaction energy uses it."], "conventions": "The reaction energy is the end's less the start's. Each is this route's own local minimum, with the reactants or the products side by side, and their lowest form can lie well under it. Atoms keep their numbers in the clean stack, but for added ones and the site's own H, which follow those, and z runs across the layers. Each near atom is given in one periodic image, so a bond may cross the cell's edge. An IAO charge is an atom's charge in our DFT code's intrinsic atomic orbitals.", "bonds_in_r²SCAN": {"broken": ["Si5–Si15", "H254–H255"], "formed": ["Si5–H255", "N125–H254"]}, "paths": {"r²SCAN": {"distance_along_it_angstrom": [0.0, 0.74, 1.57, 2.34, 3.22, 4.0, 4.94], "uncorrected_energy_eV": [0.0, 0.05, -1.0, -1.09, -1.25, -1.6, -1.78], "lengths_angstrom": {"Si5–Si15": [2.39, 2.39, 2.38, 2.38, 2.49, 2.66, 3.14], "Si5–H255": [2.64, 2.4, 2.16, 1.92, 1.55, 1.52, 1.51], "N125–H254": [1.94, 1.54, 1.02, 1.02, 1.02, 1.02, 1.03], "H254–H255": [0.75, 0.83, 1.72, 2.05, 1.75, 1.81, 2.35]}}}, "hydrogen's_vibrations_in_r²SCAN": {"moving_atoms_with_all_others_held": ["H254", "H255"], "harmonic_modes_per_cm": {"start": [402, 548, 607, 752, 1030, 4142], "top": [239, 618, 951, 1005, 1206, 2766], "end": [622, 634, 712, 1153, 1942, 3195]}, "note": "The top's unstable mode needs atoms that are held here, so it isn't among these, and the top's zero-point term keeps a mode too many.", "zero_point_energy_to_add_eV": {"barrier": {"H": -0.043, "D": -0.03}, "reverse_barrier": {"H": -0.091, "D": -0.065}, "reaction_energy": {"H": 0.048, "D": 0.034}}}, "electrons_in_HSE06": {"gap of Si, eV": 1.13, "start": {"iao_charges": {"H254": 0.09, "H255": -0.07, "N125": -1.05}, "hirshfeld_spins": {"N125": 0.2, "Si7": 0.06, "Si17": 0.05, "N247": 0.05}}, "top": {"iao_charges": {"H254": 0.18, "H255": -0.2, "N125": -1.07}, "hirshfeld_spins": {"N125": 0.08, "N247": 0.06, "Si7": 0.06, "Si17": 0.06}}, "end": {"iao_charges": {"H254": 0.31, "H255": -0.13, "N125": -1.01}, "hirshfeld_spins": {"Si15": 0.36, "Si5": 0.08}, "localised orbitals over the valence edge of Si": [{"eV": 0.71, "spin": "up", "filling": 1.0, "largest_shares": {"Si15": 0.31, "H255": 0.09, "Si33": 0.05}}]}}, "ends_in_r²SCAN": {"start": [{"atom": "H254", "bonds_angstrom": {"H255": 0.752}}, {"atom": "H255", "bonds_angstrom": {"H254": 0.752}}, {"atom": "N125", "bonds_angstrom": {"Si195": 1.636, "Si6": 1.65}, "bond_angles_degrees": [130.9]}], "end": [{"atom": "H254", "bonds_angstrom": {"N125": 1.025}}, {"atom": "H255", "bonds_angstrom": {"Si5": 1.507}}, {"atom": "N125", "bonds_angstrom": {"H254": 1.025, "Si195": 1.709, "Si6": 1.723}, "bond_angles_degrees": [114.1, 116.7, 123.9]}]}, "near_atoms_in_r²SCAN_angstrom": {"start": {"H255": [-0.48, 0.24, 0.04], "H254": [0.18, 0.48, -0.24], "Si188": [-1.01, -1.49, -0.96], "N220": [-1.4, -1.59, 0.77], "N203": [0.52, -1.16, -1.84], "N125": [1.27, 2.01, 0.23], "Si5": [0.12, -1.81, 1.6], "Si6": [0.13, 2.2, 1.41], "N196": [-2.14, -0.4, -1.65], "N223": [1.03, -2.56, 0.29], "Si185": [1.95, -1.7, -0.96], "Si15": [0.47, 0.26, 2.74], "N244": [-1.51, 2.32, 0.7], "N198": [-0.84, 2.03, -2.15], "N247": [3.04, -0.82, -0.1], "Si170": [-1.6, 0.68, -2.89], "Si169": [-1.62, 2.97, -0.87], "Si195": [2.46, 3.01, -0.28], "H124": [4.18, 1.16, -0.3], "N202": [3.03, 2.77, -1.95], "Si27": [2.5, 0.47, 3.91], "Si12": [0.2, -3.55, 3.12], "Si123": [4.21, 1.61, -1.7], "N135": [1.83, 4.58, -0.36], "Si7": [4.4, 2.83, 1.15]}, "top, those over 0.1 Å from the start": {"H255": [0.0, 0.0, 0.0], "H254": [0.55, 0.62, -0.1], "Si188": [-0.94, -1.41, -0.92]}, "end, those over 0.1 Å from the start": {"H255": [0.96, -0.73, 1.86], "H254": [1.62, 0.84, 0.25], "N220": [-1.31, -1.46, 0.75], "N125": [1.32, 1.82, 0.28], "Si5": [0.17, -1.96, 1.49], "N223": [1.03, -2.71, 0.2], "Si15": [0.38, 0.71, 3.12], "Si27": [2.53, 0.53, 3.98], "N135": [1.71, 4.44, -0.29]}}, "other_routes_in_r²SCAN": ["Its top lies 0.02 eV over the given one's.", "Its top lies 0.02 eV over the given one's."], "run_times": ["r²SCAN relaxation in our DFT code (253 atoms): 48 s on 16 vCPUs (AMD EPYC).", "r²SCAN single point with a search for lower states in our DFT code, 5 runs (252 to 254 atoms): 81 to 316 s each on 16 vCPUs (AMD EPYC, AMD EPYC 9755, Intel Xeon, Intel Xeon 6975P-C).", "sketches of the reaction's routes from a model of springs: 3 s on 2 vCPUs (Intel Xeon).", "searches for saddles and their ends with a learned potential, and not DFT (254 atoms): 54 s on one shared H100.", "r²SCAN single point in our DFT code, 3 runs (254 atoms): 58 to 96 s each on 16 vCPUs (AMD EPYC, Intel Xeon).", "r²SCAN relaxation of a reaction's end in our DFT code, 7 runs (252 to 254 atoms): 127 to 369 s each on 16 vCPUs (AMD EPYC, Intel Xeon).", "r²SCAN elastic band in our DFT code, 3 runs (254 atoms): 1,950 to 2,874 s each on 16 vCPUs (AMD EPYC).", "HSE06 single point with a search for lower states in our DFT code, 4 runs (252 to 254 atoms): 32 to 43 s each on one H100.", "HSE06 single point with a search for lower states in our DFT code (253 atoms): 26 s on one H200.", "HISS single point with a search for lower states in our DFT code, 4 runs (252 to 254 atoms): 49 to 63 s each on one H100.", "HISS single point with a search for lower states in our DFT code (253 atoms): 42 s on one H200.", "RPBE single point with a search for lower states in our DFT code, 5 runs (252 to 254 atoms): 102 to 183 s each on 16 vCPUs (AMD EPYC, Intel Xeon).", "r²SCAN+rVV10 single point with a search for lower states in our DFT code, 5 runs (252 to 254 atoms): 123 to 396 s each on 16 vCPUs (AMD EPYC, AMD EPYC 9755, Intel Xeon).", "LC-ωPBE single point with a search for lower states in our DFT code, 4 runs (252 to 254 atoms): 71 to 153 s each on one H100.", "LC-ωPBE single point with a search for lower states in our DFT code (253 atoms): 60 s on one H200.", "r²SCAN displacements of hydrogen in our DFT code, 3 runs (254 atoms): 491 to 1,251 s each on 16 vCPUs (AMD EPYC, Intel Xeon)."]}